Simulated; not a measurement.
{"formula": "NiWO4", "space_group": "P2/c", "property": "the electronic and static permittivities, Born charges and optical vibrations at Γ", "method": {"name": "the dielectric response, starting from the crystal as relaxed in r²SCANh", "program": "our DFT code", "run_in": "PBEsol+U", "as_run": ["Perturbation theory here doesn't take r²SCANh with spin, so the crystal was relaxed again in PBEsol+U, with a U of 6.2 eV on Ni and 6.2 eV on W. Its cell is then 1.4% larger, and its gap on the k-mesh is 3.08 eV."], "in_general": "Perturbation theory gives the electronic permittivity and Born charges, without dispersion corrections. Where it can't take the ground state's functional, the crystal is relaxed in another. Harmonic vibrations give the ions' part. Against measurements, r²SCAN's electronic permittivity was typically 5% off (HSE06's 2%), at worst 31% high or 66% low, and the top frequency 3%. Across 120 crystals, r²SCAN's static permittivity was typically 4% off below 20, and 21% above. Our DFT code gives the electrons' response and force constants. A repeat uses VASP. Our own scripts take slopes where VASP gives only forces or Berry phases, impose symmetry and sum rules, find the modes, and apply Gonze and Lee's formulas.", "caveats": ["In our tests on other crystals, without a U, PBEsol's electronic permittivity was typically 10% above measurement, and more at narrow gaps."]}, "notes": ["Our DFT code calculated the response to a field and the vibrations at Γ by perturbation theory in PBEsol+U, for the relaxed crystal, in its magnetic order."], "structure": {"cell": {"a": 4.588, "b": 5.654, "c": 4.892, "beta": 89.87}, "sites": [["Ni", "2e", 0, 0.1579, 0.25], ["W", "2f", 0.5, 0.6805, 0.25], ["O", "4g", 0.2419, 0.1225, 0.5965], ["O", "4g", 0.2803, 0.3918, 0.0682]], "relaxed_in": "r²SCANh", "starting_structure": "a measured one from the Crystallography Open Database"}, "values": {"electronic_permittivity": 5.44, "static_permittivity": 15.3, "refractive_index": 2.333, "birefringence": 0.145, "lowest_optical_vibration_at_Γ_in_cm⁻¹": 101, "highest_vibration_at_Γ_without_the_longitudinal_shift_in_cm⁻¹": 880, "highest_vibration_at_Γ_with_the_longitudinal_shift_in_cm⁻¹": 885}, "notes_on_the_results": {"notes": ["Perturbation theory here doesn't take r²SCANh with spin, so the crystal was relaxed again in PBEsol+U, with a U of 6.2 eV on Ni and 6.2 eV on W. Its cell is then 1.4% larger, and its gap on the k-mesh is 3.08 eV. In our tests on other crystals, without a U, PBEsol's electronic permittivity was typically 10% above measurement, and more at narrow gaps.", "Electronic permittivity ε∞, with the ions held: 5.21 along b, and from 5.22 to 5.89 in the plane of a and c, with a mean of 5.44. Well below the gap and above the vibrations, the mean gives a refractive index of 2.333, and the birefringence is 0.145.", "Born charges in e, as means over directions: Ni +2.64 (principal values +2.34, +2.51 and +3.08), W +6.54 (principal values +5.37, +6.27 and +7.97), O1 −2.21 (principal values −4.24, −1.46 and −0.93), O2 −2.38 (principal values −3.81, −2.36 and −0.97).", "Static permittivity, with the ions free and the cell held: 12.7 along b, and from 12.4 to 20.7 in the plane of a and c, with a mean of 15.3. Of the 9.83 that the ions add to the mean, 1.66 comes from the vibration at 261 cm⁻¹ (kinetic energy 57% O, 30% Ni and 12% W), 1.46 from that at 311 cm⁻¹ (68% O and 30% Ni) and 1.20 from that at 542 cm⁻¹ (89% O and 11% W). The lowest vibration that adds 0.1 or more is at 180 cm⁻¹ (50% Ni, 27% O and 23% W), and adds 0.25. The polar vibrations' mean frequency, weighted by what each adds and taken over inverse squares, is 303 cm⁻¹.", "Optical vibrations at Γ, without the longitudinal shift, run from 101 to 880 cm⁻¹, and number 33. The lowest one's kinetic energy is 88% W, and the highest one's 97% O. With the field that a long polar wave brings, the highest frequency in any direction is 885 cm⁻¹."]}, "run_times": {"this_calculation": ["Our DFT code, PBEsol+U single point (24 atoms, 36 k-points, spin-polarised): 44 s on 4 vCPUs (Intel Xeon).", "Our DFT code, PBEsol+U single point (24 atoms, 150 k-points, spin-polarised): 15 s on 16 vCPUs (AMD EPYC).", "Our DFT code, PBEsol+U relaxation (24 atoms, 36 k-points, spin-polarised, 7 steps): 51 s on 16 vCPUs (AMD EPYC).", "Our DFT code, PBEsol+U single point with band energies, 2 runs (24 atoms, 150 k-points, spin-polarised): 40 s (bands at 55 k-points) and 46 s (bands at 93 k-points) on 16 vCPUs (AMD EPYC).", "Our DFT code, PBEsol+U DFPT Γ-point phonons, permittivity and Born charges with their ground state (24 atoms, 36 k-points, 144-point k-mesh for the field's response in a reduced basis, spin-polarised): 41 min on 16 vCPUs (AMD EPYC).", "Together these used 12 vCPU-hours."]}}